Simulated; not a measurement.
{"series": "Capture at the (+3/+2) level of Mg_Zn in crystalline InGaZnO₄, with Ga and Zn ordered in rows, alone and with a neighbouring defect", "what_changes": "the neighbour", "about": "These values are gathered from the members' own records, and the series may have further members that aren't given here. A pair of members is compared in the methods that have both. The methods disagree on it if two put it in opposite orders, each by more than any stated margin, and it's otherwise too close to tell if one is within that margin. Signs are counted likewise. A percentage is null where the mean size is within the margin. Agreement between methods doesn't show that they're right.", "quantities": [{"quantity": "the level above the valence band, in eV", "methods_and_checks": ["DFT, in supercells of 120 to 224 sites, with the screened hybrid HSE06, r²SCAN with 1/ε∞ of exact exchange (DD-r²SCAN), the middle-range hybrid HISS and plain r²SCAN. Each has its own band edges and its own curves, along the line between the two charges' minima. A small v is a vacancy. HSE06's levels passed their lab check, missing 55 measured ones, mostly in Si, Ge and GaN, by 0.13 eV on average (10% of the gap), while HISS's and r²SCAN's failed it. HSE06's differences within a host missed by 0.14 eV, nearly their own mean size, its only three in oxides were about 0.4 eV too shallow, and no gate oxide or silicon nitride was checked."], "members": [{"member": "Mg_Zn–N_O", "note": "It lies on site 1 of O's 4 kinds (2 Ga and 2 Zn at a mean 1.99 Å in the crystal). +3 is never the stable charge. +2 is never the stable charge. Its own record has further notes. It's outside the gap in r²SCAN.", "HSE06": 0.79, "DD-r²SCAN": 1.41, "HISS": 1.37, "r²SCAN": -0.13}, {"member": "Mg_Zn–W_In", "note": "It lies on site 2 of In's 2 kinds (6 O at a mean 2.19 Å in the crystal). Its own record has further notes.", "HSE06": 2.1, "DD-r²SCAN": 2.53, "HISS": 2.44, "r²SCAN": 1.29}], "agreement": {"margin": 0.03, "all methods": {"on_each_member's_sign": {"agree": 1, "disagree": 1}, "on_each_pair's_order": {"agree": 1, "disagree": 0}}, "DD-r²SCAN against HSE06": {"on_each_member's_sign": {"agree": 2, "disagree": 0}, "on_each_pair's_order": {"agree": 1, "disagree": 0}, "mean_difference": 0.525, "mean_absolute_difference_as_percent_of_the_mean_size": 36.3, "mean_absolute_difference_in_changes_between_members_as_percent_of_their_mean_size": 14.5}, "HISS against HSE06": {"on_each_member's_sign": {"agree": 2, "disagree": 0}, "on_each_pair's_order": {"agree": 1, "disagree": 0}, "mean_difference": 0.46, "mean_absolute_difference_as_percent_of_the_mean_size": 31.8, "mean_absolute_difference_in_changes_between_members_as_percent_of_their_mean_size": 18.3}, "r²SCAN against HSE06": {"on_each_member's_sign": {"agree": 1, "disagree": 1}, "on_each_pair's_order": {"agree": 1, "disagree": 0}, "mean_difference": -0.865, "mean_absolute_difference_as_percent_of_the_mean_size": 59.9, "mean_absolute_difference_in_changes_between_members_as_percent_of_their_mean_size": 8.4}}}, {"quantity": "the mean of the two charges' relaxation energies, in eV", "methods_and_checks": ["DFT, in supercells of 120 to 224 sites, with the screened hybrid HSE06, r²SCAN with 1/ε∞ of exact exchange (DD-r²SCAN), the middle-range hybrid HISS and plain r²SCAN. Each has its own band edges and its own curves, along the line between the two charges' minima. A small v is a vacancy. These missed their lab check: 20 in HSE06, mostly in GaN, were too large by 0.17 eV on average (53% of their mean), as an offset and not a factor, though changes within a host were good to 28%."], "members": [{"member": "Mg_Zn–N_O", "note": "It lies on site 1 of O's 4 kinds (2 Ga and 2 Zn at a mean 1.99 Å in the crystal). +3 is never the stable charge. +2 is never the stable charge. Its own record has further notes. r²SCAN's rests on an extended curve.", "HSE06": 1.44, "DD-r²SCAN": 1.55, "HISS": 1.63, "r²SCAN": 1.24}, {"member": "Mg_Zn–W_In", "note": "It lies on site 2 of In's 2 kinds (6 O at a mean 2.19 Å in the crystal). Its own record has further notes. In r²SCAN the relaxation energy of Mg_Zn–W_In(+2) is from a calculated point that the curves leave out, where the carrier has partly spread.", "HSE06": 1.14, "DD-r²SCAN": 1.23, "HISS": 1.28, "r²SCAN": 0.92}], "agreement": {"margin": 0.03, "all methods": {"on_each_member's_sign": {"agree": 2, "disagree": 0}, "on_each_pair's_order": {"agree": 1, "disagree": 0}}, "DD-r²SCAN against HSE06": {"on_each_member's_sign": {"agree": 2, "disagree": 0}, "on_each_pair's_order": {"agree": 1, "disagree": 0}, "mean_difference": 0.1, "mean_absolute_difference_as_percent_of_the_mean_size": 7.8, "mean_absolute_difference_in_changes_between_members_as_percent_of_their_mean_size": 6.7}, "HISS against HSE06": {"on_each_member's_sign": {"agree": 2, "disagree": 0}, "on_each_pair's_order": {"agree": 1, "disagree": 0}, "mean_difference": 0.165, "mean_absolute_difference_as_percent_of_the_mean_size": 12.8, "mean_absolute_difference_in_changes_between_members_as_percent_of_their_mean_size": 16.7}, "r²SCAN against HSE06": {"on_each_member's_sign": {"agree": 2, "disagree": 0}, "on_each_pair's_order": {"agree": 1, "disagree": 0}, "mean_difference": -0.21, "mean_absolute_difference_as_percent_of_the_mean_size": 16.3, "mean_absolute_difference_in_changes_between_members_as_percent_of_their_mean_size": 6.7}}}, {"quantity": "the classical barrier to capturing an electron, in eV, where the level is in the gap and the curves give one under 2.5", "methods_and_checks": ["DFT, in supercells of 120 to 224 sites, with the screened hybrid HSE06, r²SCAN with 1/ε∞ of exact exchange (DD-r²SCAN), the middle-range hybrid HISS and plain r²SCAN. Each has its own band edges and its own curves, along the line between the two charges' minima. A small v is a vacancy. These missed their lab check: half of 16 in HSE06 were 0.12 to 2.3 eV where the measured activation energy is under 0.09, so a high one doesn't show that the real capture is slow."], "members": [{"member": "Mg_Zn–N_O", "note": "It lies on site 1 of O's 4 kinds (2 Ga and 2 Zn at a mean 1.99 Å in the crystal). +3 is never the stable charge. +2 is never the stable charge. Its own record has further notes. HSE06's rests on an extended curve.", "HSE06": 0.08}, {"member": "Mg_Zn–W_In", "note": "It lies on site 2 of In's 2 kinds (6 O at a mean 2.19 Å in the crystal). Its own record has further notes. DD-r²SCAN's, HISS's and r²SCAN's rest on an extended curve.", "HSE06": 0.02, "DD-r²SCAN": 0.02, "HISS": 0.02, "r²SCAN": 0.09}]}, {"quantity": "the classical barrier to capturing a hole, in eV, where the level is in the gap and the curves give one under 2.5", "methods_and_checks": ["DFT, in supercells of 120 to 224 sites, with the screened hybrid HSE06, r²SCAN with 1/ε∞ of exact exchange (DD-r²SCAN), the middle-range hybrid HISS and plain r²SCAN. Each has its own band edges and its own curves, along the line between the two charges' minima. A small v is a vacancy. These missed their lab check: half of 16 in HSE06 were 0.12 to 2.3 eV where the measured activation energy is under 0.09, so a high one doesn't show that the real capture is slow."], "members": [{"member": "Mg_Zn–N_O", "note": "It lies on site 1 of O's 4 kinds (2 Ga and 2 Zn at a mean 1.99 Å in the crystal). +3 is never the stable charge. +2 is never the stable charge. Its own record has further notes.", "HSE06": 0.07, "DD-r²SCAN": 0.0, "HISS": 0.01}, {"member": "Mg_Zn–W_In", "note": "It lies on site 2 of In's 2 kinds (6 O at a mean 2.19 Å in the crystal). Its own record has further notes.", "r²SCAN": 0.05}]}]}